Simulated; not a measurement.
{"formula": "Gd2SnI2", "space_group": "P-3m1", "property": "altermagnetism and spin splitting", "method": {"name": "r²SCAN+rVV10", "program": "dft", "known_error": "Its classing of a given order agreed with a second analysis for all 137 antiferromagnets in our tests, so it is as sure as the calculated order and structure."}, "notes": ["These values belong to the calculated collinear order, which may well not be the real one, and another order would have others.", "In the calculated order, spins are opposed in all of the Gd–Gd pairs at 4.27 Å and in none at 4.40 Å. The real crystal's pattern can be another.", "The values leave out spin–orbit coupling.", "The remaining notes are on the crystal's structure and ground state.", "With spin–orbit coupling a gap in r²SCAN+rVV10 is usually too narrow, so it needn't be nearer the real one than the gap without.", "r²SCAN+rVV10 can choose the wrong magnetic order, or give one to a crystal that really has none."], "caution": "The crystal's structure or ground state is in some doubt; see the notes after the results.", "values": {"is_altermagnet": false, "largest_spin_moment_within_a_sphere_μB": 7.1}, "structure": {"cell": {"a": 4.399, "c": 10.733}, "sites": [["Gd", "2d", "1/3", "2/3", 0.1601], ["Sn", "1a", 0, 0, 0], ["I", "2d", "1/3", "2/3", 0.6597]], "relaxed_in": "r²SCAN+rVV10", "starting_structure": "a calculated one, made by putting other elements into a structure from the Materials Project or the Crystallography Open Database and relaxing it with the learned potential PET-OMat"}, "ground_state": {"method": "r²SCAN+rVV10", "program": "dft", "energy_above_hull_meV_per_atom": 0, "magnetic_order": "antiferromagnetic"}, "notes_on_the_results": {"notes": ["It isn't an altermagnet, since an inversion takes one spin's atoms to the other's, which makes the two spins' bands the same at every k-point. None of the orders that were searched is one.", "The remaining notes are on the crystal's structure and ground state.", "In r²SCAN+rVV10, a gap as narrow as this crystal's is often half the real one, or less."]}}